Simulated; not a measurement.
{"material": "amorphous Ge₃₂Si₂₆Ti₂₂Ta₂₀ oxide", "family": "optical oxide films and glasses", "design": {"base": "Ge", "second": "Ti", "second_percent": 22, "third": "Ta", "third_percent": 20, "fourth": "Si", "fourth_percent": 26}, "nominal_atomic_percent": {"Ge": 10.32, "O": 67.74, "Si": 8.39, "Ta": 6.45, "Ti": 7.1}, "method": "One cell of this glass, which learned potentials quenched from the melt and DFT then relaxed. One cell's values scatter about the glass's. Springs kept the hot anions from pairing. So fast a quench leaves more disorder than a real glass has, and the composition may really crystallise or unmix. VASP then calculated the cells in r²SCAN+rVV10 at one k-point, without spin. A cell counts as relaxed if no force is over 0.15 eV/Å. A learned potential proposes how the ions follow a strain or a field, and directions in which it slides are pinned. That can leave one cell's modulus a fifth too high. The moduli are Voigt's averages, an upper bound. Neighbours are counted within 1.32 times the cation's usual distance to its three nearest anions, and their means are over the cations. The mean bond length averages each kind of bond's median. The formation energy is from the elements' crystals and molecules, whose runs had their own cutoff and k-meshes, with no correction. The electrons' responses are plain r²SCAN's. The spectrum is of independent electrons on a finer mesh, with the empty bands raised by HSE06's shift. Tauc's line is fitted where α is 30,000 to 200,000 per cm, and no gap is given where it ends well below the cells' lowest transitions. The index is at 633 nm, from ε∞ in a finite field, with that spectrum's dispersion.", "check_against_measurements": {"summary": "Against measurements on dense films and bulk glasses of oxides and oxynitrides, this method's mean error, and its root-mean-square error in a change, were: density 1% low and 5% (45 cases); Young's modulus 18% low and 21% (29 cases); index 1% high and 3% (34 cases); dielectric constant κ 3% low and 37% (76 cases); Tauc gap 13% low and 23% (31 cases, and 1 with no value). Over amorphous materials of all sorts, they were 1% high and 2% for 50 bond lengths, and 1% high and 13% for 53 coordination numbers. No formation energy or thermal conductivity was compared.", "properties": {"density": {"bar": "met", "least_change_taken_as_resolved": "12%"}, "Young's modulus": {"bar": "missed, with an error in a change of 21% (23% among films), against a bar of 11% and 64% for predicting no change", "least_change_taken_as_resolved": "26%"}, "refractive index": {"bar": "missed, with an error in a change of 4.1% among films, against a bar of 3.5% and 19% for predicting no change", "least_change_taken_as_resolved": "7%"}, "dielectric constant κ": {"bar": "missed, with an error in a change of 37% (45% among films), against a bar of 15% and 90% for predicting no change", "least_change_taken_as_resolved": "57%"}, "Tauc gap": {"bar": "missed, with an error in a change of 23%, against a bar of 9% and 39% for predicting no change", "least_change_taken_as_resolved": "26%"}, "mean bond length": {"bar": "missed, with an error in a change of 2.7% among films, against a bar of 2% and 22% for predicting no change", "least_change_taken_as_resolved": "4%"}, "mean coordination number": {"bar": "missed, with an error in a change of 13% (15% among films), against a bar of 10% and 69% for predicting no change", "least_change_taken_as_resolved": "17%"}}}, "atoms_in_the_cell": {"Ge": 11, "O": 67, "Si": 8, "Ta": 6, "Ti": 7}, "density_g_per_cm3": 4.063, "youngs_modulus_gpa": 54.551, "mean_coordination": 4.438, "mean_bond_length_angstrom": 1.782, "formation_energy_ev_per_atom": -2.605, "bulk_modulus_gpa": 34.439, "shear_modulus_gpa": 22.067, "failures": [], "structure_from_the_learned_potential": {"cubic_cell_side_angstrom": 11.343, "positions_angstrom": {"Ge": [[8.1, 4.983, 4.157], [9.754, 9.013, 10.428], [3.04, 6.053, 5.508], [5.357, 6.72, 10.315], [2.035, 0.142, 9.026], [3.284, 1.391, 0.275], [1.021, 2.946, 11.003], [7.063, 10.264, 10.687], [8.659, 0.476, 5.826], [2.708, 3.686, 3.346], [7.331, 1.545, 3.101]], "O": [[0.902, 0.016, 2.649], [5.859, 7.491, 8.807], [10.506, 5.391, 9.929], [10.381, 0.252, 5.959], [11.155, 8.567, 2.339], [7.713, 8.771, 3.402], [4.551, 1.839, 10.515], [6.242, 3.83, 1.056], [2.078, 9.187, 0.969], [2.343, 6.946, 8.889], [4.563, 8.859, 2.237], [3.544, 0.691, 8.326], [3.177, 3.231, 8.677], [6.555, 5.054, 3.342], [4.474, 5.288, 9.84], [3.059, 4.436, 4.883], [1.813, 1.139, 10.516], [5.701, 2.318, 8.285], [1.603, 4.701, 10.585], [7.039, 5.513, 7.395], [10.252, 8.526, 5.414], [0.62, 0.347, 8.08], [1.15, 4.815, 7.885], [5.889, 2.507, 3.322], [8.812, 4.687, 0.738], [3.996, 7.419, 4.89], [8.23, 9.458, 9.668], [9.35, 10.692, 2.671], [7.29, 0.545, 10.083], [4.088, 4.28, 2.435], [8.183, 2.219, 1.699], [11.183, 2.597, 6.879], [3.774, 5.633, 7.048], [8.056, 0.971, 7.393], [9.507, 4.384, 3.326], [8.397, 6.745, 9.102], [1.046, 4.095, 3.034], [9.806, 5.237, 7.065], [7.559, 8.034, 6.85], [6.788, 11.267, 2.829], [11.084, 2.988, 0.88], [7.943, 3.965, 5.571], [0.124, 5.815, 1.171], [5.365, 10.001, 10.724], [2.856, 1.942, 3.536], [9.463, 7.604, 0.119], [7.651, 9.75, 0.905], [1.315, 8.883, 7.262], [2.399, 2.764, 0.873], [8.624, 3.407, 8.117], [8.369, 1.58, 4.501], [1.526, 0.777, 5.671], [0.943, 7.347, 10.87], [2.335, 7.301, 2.771], [7.722, 3.038, 10.446], [3.688, 11.332, 1.131], [8.403, 6.582, 4.702], [4.158, 7.676, 11.137], [6.817, 6.4, 11.204], [10.844, 8.713, 9.123], [1.666, 9.384, 4.467], [3.718, 10.537, 3.982], [2.304, 9.892, 9.67], [11.325, 2.804, 9.578], [1.399, 6.677, 5.538], [10.529, 10.238, 0.108], [8.0, 10.278, 5.504]], "Si": [[0.408, 5.813, 10.869], [8.309, 4.592, 7.006], [5.662, 3.941, 2.56], [7.769, 3.431, 0.662], [4.223, 2.055, 8.928], [7.206, 7.01, 8.041], [7.835, 10.077, 2.474], [0.254, 1.046, 6.654]], "Ta": [[3.954, 9.399, 0.604], [2.209, 0.236, 3.991], [8.416, 8.422, 5.193], [10.895, 4.019, 8.147], [2.982, 5.192, 8.668], [7.436, 1.965, 8.883]], "Ti": [[1.142, 7.692, 1.502], [10.845, 4.288, 2.105], [0.74, 8.362, 5.659], [10.917, 10.295, 1.887], [1.31, 8.443, 9.048], [3.347, 8.6, 3.692], [8.617, 6.168, 10.812]]}}, "structure_relaxed_by_dft": {"cubic_cell_side_angstrom": 11.285, "positions_angstrom": {"Ge": [[8.028, 4.959, 4.12], [9.702, 8.974, 10.339], [3.038, 6.015, 5.457], [5.304, 6.674, 10.291], [2.055, 0.135, 9.016], [3.266, 1.428, 0.347], [0.978, 2.915, 10.94], [6.994, 10.202, 10.631], [8.64, 0.46, 5.8], [2.683, 3.678, 3.227], [7.314, 1.535, 3.086]], "O": [[0.892, 0.047, 2.622], [5.802, 7.47, 8.793], [10.445, 5.364, 9.861], [10.36, 0.217, 5.932], [11.045, 8.521, 2.34], [7.682, 8.695, 3.371], [4.537, 1.871, 10.526], [6.256, 3.787, 1.008], [2.0, 9.162, 1.032], [2.353, 6.907, 8.833], [4.542, 8.8, 2.185], [3.592, 0.644, 8.35], [3.143, 3.172, 8.642], [6.511, 5.089, 3.263], [4.458, 5.223, 9.806], [3.057, 4.427, 4.775], [1.809, 1.165, 10.489], [5.703, 2.322, 8.279], [1.591, 4.666, 10.514], [6.966, 5.485, 7.394], [10.209, 8.513, 5.428], [0.654, 0.35, 8.049], [1.144, 4.796, 7.828], [5.887, 2.53, 3.294], [8.813, 4.678, 0.795], [3.999, 7.395, 4.868], [8.169, 9.424, 9.586], [9.301, 10.647, 2.622], [7.229, 0.565, 10.103], [4.075, 4.281, 2.331], [8.199, 2.178, 1.687], [11.125, 2.581, 6.824], [3.772, 5.565, 6.995], [8.059, 0.919, 7.392], [9.435, 4.291, 3.348], [8.344, 6.725, 9.079], [1.002, 4.079, 3.0], [9.724, 5.224, 6.993], [7.5, 8.0, 6.825], [6.74, 11.206, 2.796], [10.977, 2.93, 0.873], [7.81, 3.946, 5.532], [0.103, 5.778, 1.154], [5.286, 9.969, 10.648], [2.878, 1.941, 3.47], [9.429, 7.578, 0.119], [7.579, 9.644, 0.89], [1.375, 8.904, 7.238], [2.356, 2.795, 0.914], [8.585, 3.387, 8.046], [8.352, 1.578, 4.49], [1.557, 0.788, 5.625], [0.954, 7.32, 10.82], [2.306, 7.21, 2.779], [7.82, 3.043, 10.383], [3.624, 11.28, 1.182], [8.39, 6.535, 4.695], [4.072, 7.622, 11.078], [6.768, 6.377, 11.194], [10.795, 8.633, 9.042], [1.652, 9.334, 4.412], [3.732, 10.456, 3.97], [2.303, 9.838, 9.722], [11.224, 2.773, 9.51], [1.403, 6.668, 5.533], [10.474, 10.213, 0.062], [7.924, 10.235, 5.445]], "Si": [[0.406, 5.79, 10.801], [8.227, 4.573, 6.954], [5.643, 3.943, 2.496], [7.796, 3.397, 0.666], [4.233, 2.038, 8.927], [7.144, 6.986, 8.02], [7.79, 10.009, 2.45], [0.286, 1.037, 6.612]], "Ta": [[3.871, 9.357, 0.578], [2.227, 0.238, 3.938], [8.374, 8.376, 5.172], [10.814, 4.01, 8.087], [2.965, 5.129, 8.616], [7.44, 1.944, 8.857]], "Ti": [[1.096, 7.627, 1.534], [10.732, 4.248, 2.084], [0.755, 8.353, 5.655], [10.874, 10.254, 1.845], [1.333, 8.394, 9.008], [3.343, 8.552, 3.648], [8.562, 6.144, 10.786]]}}, "run_times": ["melt and quench on the learned potential PET-MAD-S 1.6 (with VASP's single points, to correct its pressure), 6 runs (96 to 103 atoms): 7,819 to 9,837 s each on 4 vCPUs (AMD EPYC).", "r²SCAN+rVV10 relaxation in VASP, 6 runs (96 to 103 atoms): 1,436 to 5,153 s each on 16 vCPUs (AMD EPYC, Intel Xeon).", "r²SCAN response to a field in VASP, 4 runs (96 to 99 atoms): 1,287 to 2,978 s each on 16 vCPUs (AMD EPYC, Intel Xeon).", "r²SCAN+rVV10 force constants in VASP, 4 runs (96 to 99 atoms): 926 to 1,595 s each on 16 vCPUs (AMD EPYC).", "r²SCAN+rVV10 elastic constants in VASP, 6 runs (96 to 103 atoms): 1,757 to 2,960 s each on 16 vCPUs (AMD EPYC, Intel Xeon).", "HSE06 levels in VASP, 4 runs (96 to 99 atoms): 237 to 378 s each on 16 vCPUs (AMD EPYC, Intel Xeon).", "r²SCAN optical spectrum in VASP, 4 runs (96 to 99 atoms): 547 to 957 s each on 16 vCPUs (AMD EPYC, Intel Xeon).", "r²SCAN response to a field in VASP (again, by damped steps, as the Born charges had missed their sum rule), 2 runs (96 to 99 atoms): 1,726 to 1,823 s each on 16 vCPUs (Intel Xeon)."]}